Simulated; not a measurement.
{"formula": "BiIn2Te4", "space_group": "P4/nnc", "property": "Seebeck coefficient against doping and temperature", "of": {"carriers": "holes"}, "method": {"name": "Boltzmann equation at a constant relaxation time, on r²SCAN's bands with spin–orbit coupling and without rVV10", "program": "The DFT code and BoltzTraP2 26.3.1", "known_error": "In our tests on 18 doped crystals with gaps under 1 eV in r²SCAN, it missed 76 measured coefficients by 24 μV/K in the median, and nine in ten by under 100. Our checks add no k-points between the lines that a note describes, so a value can occasionally be off by several times what they show, above all where many bands cross near an edge, as in a supercell."}, "notes": ["Each mass is that of one parabolic band with as many holes and the same conductivity or Seebeck coefficient. Those are of the holes alone, and count the undoped crystal's own among them.", "The values without an axis are for grains of all orientations side by side.", "While one sign of carrier conducts, the coefficient depends on how the relaxation time changes with energy, and not on its length. The second set of values has scattering in proportion to the density of states, which in doped crystals missed measurements by more, nearly always falling short, and sometimes had the wrong sign.", "The highest power factor is sought among the dopings of 10¹⁷ to 10²¹ per cm³ that give the coefficient the carriers' own sign, and leave the Fermi level within 0.5 eV of the gap.", "Doping only moves the Fermi level in the static crystal's bands, which is crude at 10²¹ per cm³. Phonon drag and polarons are left out, and whether the crystal can be so doped or so heated isn't calculated.", "The remaining notes are on the crystal's structure and ground state.", "Without spin–orbit coupling, the gap in r²SCAN+rVV10 of a compound of Pb, Bi or Po can be far wider than the real one, as it is in PbTe and Bi₂Te₃.", "With spin–orbit coupling a gap in r²SCAN+rVV10 is usually too narrow, so it needn't be nearer the real one than the gap without."], "caution": "Some of these results are doubtful; see the notes after them.", "structure": {"origin_choice": 2, "cell": {"a": 8.384, "c": 14.371}, "sites": [["Bi", "4e", 0.25, 0.25, 0.1386], ["In", "4c", 0.25, 0.75, 0.75], ["In", "4d", 0.25, 0.75, 0], ["Te", "16k", 0.0588, 0.5751, 0.1258]], "relaxed_in": "r²SCAN+rVV10", "starting_structure": "a guess, made by putting other elements into another crystal's structure, and relaxing or resizing it with learned potentials"}, "values": {"net_doping_per_cm3": [1e+18, 1e+19, 1e+20, 1e+21], "seebeck_coefficient_microvolt_per_K": {"300 K": [509, 313, 132, 25], "600 K": [590, 392, 200, 54], "900 K": [508, 439, 248, 81]}, "seebeck_coefficient_with_scattering_by_density_of_states_microvolt_per_K": {"300 K": [459, 264, 97, -40], "600 K": [542, 344, 152, -19], "900 K": [514, 388, 194, 11]}, "seebeck_coefficient_by_axis_microvolt_per_K": {"a": {"300 K": [512, 316, 133, 19], "600 K": [589, 391, 198, 48], "900 K": [516, 436, 245, 76]}, "c": {"300 K": [468, 272, 104, null], "600 K": [604, 409, 235, 113], "900 K": [390, 482, 303, 132]}}, "conductivity_over_relaxation_time_1e18_per_ohm_m_s": {"300 K": [0.043, 0.42, 3.9, 18], "600 K": [0.034, 0.33, 3.1, 16], "900 K": [0.046, 0.25, 2.3, 14]}, "conductivity_over_relaxation_time_by_axis_1e18_per_ohm_m_s": {"a": {"300 K": [0.06, 0.6, 5.6, 24], "600 K": [0.048, 0.47, 4.4, 22], "900 K": [0.065, 0.35, 3.3, 19]}, "c": {"300 K": [0.0075, 0.071, 0.49, null], "600 K": [0.005, 0.049, 0.45, 4.5], "900 K": [0.0093, 0.044, 0.42, 3.9]}}, "undoped_seebeck_coefficient_microvolt_per_K": {"600 K": 660, "900 K": 448}, "undoped_seebeck_coefficient_with_scattering_by_density_of_states_microvolt_per_K": {"600 K": 799, "900 K": 517}, "undoped_seebeck_coefficient_by_axis_microvolt_per_K": {"a": {"600 K": 683, "900 K": 468}, "c": {"600 K": 320, "900 K": 202}}, "undoped_conductivity_over_relaxation_time_1e18_per_ohm_m_s": {"600 K": 0.0012, "900 K": 0.033}, "undoped_conductivity_over_relaxation_time_by_axis_1e18_per_ohm_m_s": {"a": {"600 K": 0.0016, "900 K": 0.046}, "c": {"600 K": 0.00022, "900 K": 0.0075}}, "undoped_carriers_of_each_sign_per_cm3": {"600 K": 3e+16, "900 K": 1.2e+18}, "fermi_level_below_the_valence_band_top_eV": {"300 K": [-0.09, -0.03, 0.05, 0.25], "600 K": [-0.24, -0.12, 0.01, 0.22], "900 K": [-0.37, -0.24, -0.05, 0.19]}, "conductivity_mass_in_electron_masses": {"300 K": [0.66, 0.67, 0.73, 1.6], "600 K": [0.84, 0.85, 0.91, 1.7], "900 K": [1.1, 1.1, 1.2, 2.0]}, "seebeck_mass_in_electron_masses": {"300 K": [1.1, 1.1, 1.1, 0.82], "600 K": [1.1, 1.1, 1.0, 0.92], "900 K": [1.0, 1.0, 1.0, 0.94]}, "highest_power_factor_over_relaxation_time_1e10_W_per_m_K2_s": {"300 K": 6.9, "600 K": 13, "900 K": 16}, "doping_at_that_power_factor_per_cm3": {"300 K": 7e+19, "600 K": 1e+20, "900 K": 2e+20}, "seebeck_coefficient_at_that_power_factor_microvolt_per_K": {"300 K": 160, "600 K": 175, "900 K": 181}, "gap_of_these_bands_eV": 0.96}, "ground_state": {"method": "r²SCAN+rVV10", "program": "dft", "energy_above_hull_meV_per_atom": 0, "magnetic_order": "none"}, "notes_on_the_results": {"notes": ["The undoped crystal's own electrons and holes change the coefficient by 10 μV/K or more up to 10¹⁸ per cm³ at 900 K, and the second set's often at heavier doping and lower temperature too. Those values hang on the gap, and on giving electrons and holes the same relaxation time. r²SCAN usually makes a gap too narrow. HSE06 gives these bands a gap of 1.17 eV.", "The bands have a gap of 0.96 eV, against a gap of 1.23 eV without spin–orbit coupling.", "The sums count the calculated bands' states within 1.2 eV of the band edges, with BoltzTraP2's limit on the Fermi function's argument (fd._FD_XMAX) set to 60. For the second set, our script finds the mean squared velocity at each energy in bins of 0.005 meV, on up to eight randomly shifted k-meshes.", "BoltzTraP2 interpolated the bands from 182 k-points that symmetry leaves distinct, and misses further points near the edges by about 1 meV. The crystal's lattice planes lie up to 14.4 Å apart, so each k-point near a band edge was put on a line of 12 across the zone, at right angles to those planes. As a check, the sums were repeated with lines of half as many, and with a Fourier series that is smoother from one line to the next, each time with other random shifts. That changes the given tables of Seebeck coefficients and conductivities by 5% or less, with a coefficient's size taken as at least 86 μV/K and at most 500. Any that it changes by over 5%, or doesn't give, is null, as is an axis's coefficient wherever its conductivity is. So is any mass or power factor that rests on one, or itself changes by over 10%, or whose best doping isn't settled.", "The undoped values hang on the gap, and the coefficient above all on the assumption that electrons and holes have the same relaxation time. At 600 K they hold only for a perfect crystal, since a real one's defects can outnumber so few carriers. At 300 K so few carriers cross the gap that they aren't given.", "The remaining notes are on the crystal's structure and ground state.", "The ground state's band edges weren't searched for again with spin–orbit coupling, so its gap with that may be too wide."]}, "run_times": {"this_property": ["r²SCAN single point (28 atoms, 8 k-points): 25 s on 4 vCPUs (AMD EPYC).", "r²SCAN single point (28 atoms, 75 k-points): 19 s on 16 vCPUs (AMD EPYC).", "r²SCAN single point with band energies, 4 runs (28 atoms, 8 k-points): from 20 s (bands at 12 k-points) to 42 s (bands at 46 k-points) on 16 vCPUs (AMD EPYC), summing to 1.9 min.", "r²SCAN+SOC single point with band energies, 3 runs (28 atoms, 8 k-points): from 93 s (bands at 12 k-points) to 3.6 min (bands at 36 k-points) on 16 vCPUs, summing to 7.7 min.", "r²SCAN+SOC single point with band energies (28 atoms, 8 k-points, bands at 83 k-points): 4.4 min on 16 vCPUs (Intel Xeon).", "BoltzTraP2, band interpolation and Boltzmann transport, 3 runs (28 atoms, 23 bands): from 10 s (134 irreducible k-points) to 11 s (182 irreducible k-points) on 4 vCPUs (AMD EPYC), summing to 31 s.", "Together these used 3.9 vCPU-hours."]}}